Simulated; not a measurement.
{"formula": "Y6Cu2N", "space_group": "P2_1/c", "property": "Bader charges", "method": {"name": "r²SCAN, with Bader's analysis of the density", "program": "our DFT code", "known_error": "In our tests on over 100 crystals, our DFT code's and VASP's mean charges of an element differed by 0.01 e in the median, and by about 0.3 e at most, in perchlorates, where our DFT code's match a calculation with all the electrons."}, "notes": ["A Bader charge is not an oxidation state: in a salt it's usually smaller, and in an alloy it also counts how the atoms share the space.", "Our own script averages the atoms' charges, and gives any maximum of the density on a bond between two like atoms of a non-metal or metalloid to those atoms.", "Electrons between the atoms, as in an electride, count as an atom's unless the density has a maximum there."], "structure": {"cell": {"a": 6.482, "b": 6.853, "c": 11.541, "beta": 123.48}, "sites": [["Y", "4e", 0.1217, 0.0259, 0.2408], ["Y", "4e", 0.2518, 0.7104, 0.0591], ["Y", "4e", 0.352, 0.1991, 0.0594], ["Cu", "4e", 0.2882, 0.0691, 0.7517], ["N", "2a", 0, 0, 0]], "relaxed_in": "r²SCAN", "starting_structure": "a calculated one from the Alexandria database"}, "values": {"mean_charges_e": {"Y": 1.31, "Cu": -2.62, "N": -2.06}, "mean_basin_volumes_Å3": {"Y": 19.9, "Cu": 36.1, "N": 16.2}, "electrons_outside_the_atoms_per_formula_unit": 0.58}, "ground_state": {"method": "r²SCAN", "program": "our DFT code", "energy_above_hull_meV_per_atom": 20, "magnetic_order": "none"}, "notes_on_the_results": {"notes": ["The density has maxima away from the nuclei, whose 0.58 electrons per formula unit belong to no atom.", "The basins leave out 3% of the cell, where the density is under 0.001 electrons per bohr³ or belongs to no atom."]}, "run_times": {"this_property": ["Our DFT code, r²SCAN single point with Bader charges (18 atoms, 216 k-points): 27 s on 16 vCPUs (AMD EPYC)."]}}